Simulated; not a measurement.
{"formula": "Ni3AgN", "space_group": "Pm-3m", "property": "electron–phonon coupling and superconductivity", "method": {"name": "An attempt at harmonic phonons and their coupling to the electrons by linear response in r²SCAN, without spin–orbit coupling", "program": "dft", "known_error": "In our tests, several metals that have been made had an imaginary phonon in PBEsol, and of the 48 that didn't, three had one in r²SCAN."}, "notes": ["The run wasn't on the structure given, but on the one to which it relaxes again in r²SCAN without moments."], "caution": "The crystal's structure or ground state is in some doubt; see the notes after the results.", "values": {"electron_phonon_coupling_lambda": null, "superconducting_temperature_K": null}, "structure": {"cell": {"a": 3.792}, "sites": [["Ni", "3c", 0, 0.5, 0.5], ["Ag", "1a", 0, 0, 0], ["N", "1b", 0.5, 0.5, 0.5]], "relaxed_in": "r²SCAN", "starting_structure": "a calculated one, made by putting other elements into a structure from the Materials Project or the Crystallography Open Database and relaxing it with the learned potential PET-OMat"}, "ground_state": {"method": "r²SCAN", "program": "dft", "energy_above_hull_meV_per_atom": 9, "magnetic_order": "ferromagnetic"}, "notes_on_the_results": {"notes": ["No value is given. The ground state has moments, which a run in PBEsol didn't keep, and this calculation is of the crystal without them.", "In r²SCAN it has an imaginary harmonic phonon, of 6.6i meV at q = (0.5, 0.5, 0.5) in the reciprocal axes of the cell that is given. The crystal may distort, or be held by its atoms' own motion, or the functional may be wrong. Over the three modes of that frequency, Ni has 67% of the atoms' mean square displacement and Ag 33%. Of the mean square motion between Ni and its nearest neighbours (N), nearly all is across the bonds.", "The remaining notes are on the crystal's structure and ground state.", "DFT often gives a metal weak moments that the real one lacks, so this one's may not be real."]}, "run_times": {"this_property": ["r²SCAN single point, 2 runs (5 atoms): 4 s (256 k-points) and 7 s (1,458 k-points) on 4 vCPUs (Intel Xeon 6975P-C).", "r²SCAN relaxation (5 atoms, 686 k-points, 5 steps): 8 s on 4 vCPUs (Intel Xeon).", "r²SCAN DFPT electron–phonon coupling with its ground state, Boltzmann resistivity and Eliashberg equations, stopped early after an imaginary phonon (5 atoms, 864 k-points, 32-point q-mesh): 92 s on 16 vCPUs (Intel Xeon).", "Together these used 26 vCPU-minutes."]}}